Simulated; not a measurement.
{"formula": "Fe3PtAl4", "space_group": "P4/mmm", "property": "magnetic ground state among collinear orders", "method": {"name": "r²SCAN", "program": "dft", "known_error": "On metals of V to Ni other than oxides and halides in our tests, it told rightly whether a magnet has a net moment or is an antiferromagnet in 82 of 96, made strong magnets' net moments 14% too large on average, and gave moments to 13 of 22 that have no magnetic order. Its competing phases and elements may have used any of our builds. Put on one zero, their energies agreed within 0.13 meV per atom in nine of ten, but about one magnetic run in fifty ended in another state."}, "notes": ["The moments are spins alone, and a site's is that within a sphere whose radius is about 0.4 of its atom's shortest bond.", "A label such as Fe1 counts that element's sites, in the structure's order.", "The values with spin–orbit coupling rest on a further run, with no atom moved and the spins started along c. All the others leave it out.", "Moments that are too large can reverse the polarisation's sign, as they do in iron.", "r²SCAN puts the magnetic metals Cr, Fe and Co too low in energy beside many of their compounds, so one that has been made can seem unstable, most of all where that element is among its competing phases.", "In our tests r²SCAN made most magnetic metals' net moments too large, a few by over half. A weak moment can be several times too large, and even a large one may not be real."], "caution": "Some of these results are doubtful; see the notes after them.", "structure": {"cell": {"a": 4.214, "c": 5.766}, "sites": [["Fe", "1a", 0, 0, 0], ["Fe", "1b", 0, 0, 0.5], ["Fe", "1c", 0.5, 0.5, 0], ["Pt", "1d", 0.5, 0.5, 0.5], ["Al", "4i", 0, 0.5, 0.2368]], "relaxed_in": "r²SCAN", "starting_structure": "a calculated one from the Alexandria database"}, "values": {"magnetic_order": "ferrimagnetic", "kind_of_order_is_decided_in_this_method": true, "net_moment_μB_per_formula_unit": 2.67, "magnetisation_T": 0.3, "site_moments_μB": {"Fe1": 2.02, "Fe2": 2.41, "Fe3": -1.47}, "spin_polarisation_at_fermi_level_percent": -44, "with_spin_orbit": {"sizes_of_spin_moments_μB": {"Fe": {"from": 1.38, "to": 2.44}}, "net_spin_moment_μB_per_formula_unit": 2.8}, "without_it_on_the_same_k_points": {"sizes_of_spin_moments_μB": {"Fe": {"from": 1.39, "to": 2.44}}, "net_spin_moment_μB_per_formula_unit": 2.8}, "list_of_orders": [{"order": "the ground state's order (spins opposed in none of the Fe1–Fe2 pairs at 2.88 Å, all of the Fe1–Fe3 pairs at 2.98 Å and none of the Fe1–Fe1 pairs at 4.21 Å)", "energy_meV_per_magnetic_atom": 0}, {"order": "spins opposed in all of the Fe1–Fe2 pairs at 2.88 Å, half of the Fe1–Fe3 pairs at 2.98 Å and all of the Fe1–Fe1 pairs at 4.21 Å", "energy_meV_per_magnetic_atom": 49}, {"order": "spins opposed in half of the Fe1–Fe2 pairs at 2.88 Å, half of the Fe1–Fe3 pairs at 2.98 Å and all of the Fe1–Fe1 pairs at 4.21 Å", "energy_meV_per_magnetic_atom": 66}]}, "ground_state": {"method": "r²SCAN", "program": "dft", "energy_above_hull_meV_per_atom": 74}, "notes_on_the_results": {"notes": ["By their coarse meshes of k-points, the list's energies can be several meV off.", "The polarisation is averaged over about 0.1 eV, and is negative since it favours the minority spin.", "Spins are parallel out to 2.88 Å, and opposed in all of the Fe1–Fe3 pairs at 2.98 Å and in all of the Fe2–Fe3 pairs at 4.15 Å.", "This is the lowest state found from 18 collinear starts. The list's distances and energies, per Fe, are from rougher runs with fewer k-points, on the structure relaxed from parallel spins. Some spins of a parallel start turned over by themselves, so there is no relaxed parallel state to compare with. The list leaves out further states, from +72 up."]}}